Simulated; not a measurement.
{"material": "amorphous Si₈₈La₁₂ oxynitride with 75% N", "family": "silicate glasses and oxynitrides", "design": {"base": "Si", "second": "La", "second_percent": 12, "third": null, "third_percent": 0, "fourth": null, "fourth_percent": 0, "nitrogen": 75}, "nominal_atomic_percent": {"La": 4.98, "N": 43.89, "O": 14.63, "Si": 36.5}, "method": "One cell of this glass, which learned potentials quenched from the melt and DFT then relaxed. One cell's values scatter about the glass's. Springs kept the hot anions from pairing. So fast a quench leaves more disorder than a real glass has, and the composition may really crystallise or unmix. VASP then calculated the cells in r²SCAN+rVV10 at one k-point, without spin. A cell counts as relaxed if no force is over 0.15 eV/Å. A learned potential proposes how the ions follow a strain or a field, and directions in which it slides are pinned. That can leave one cell's modulus a fifth too high. The moduli are Voigt's averages, an upper bound. Neighbours are counted within 1.32 times the cation's usual distance to its three nearest anions, and their means are over the cations. The mean bond length averages each kind of bond's median. The formation energy is from the elements' crystals and molecules, whose runs had their own cutoff and k-meshes, with no correction. The electrons' responses are plain r²SCAN's. The spectrum is of independent electrons on a finer mesh, with the empty bands raised by HSE06's shift. Tauc's line is fitted where α is 30,000 to 200,000 per cm, and no gap is given where it ends well below the cells' lowest transitions. The index is at 633 nm, from ε∞ in a finite field, with that spectrum's dispersion.", "check_against_measurements": {"summary": "Against measurements on dense films and bulk glasses of oxides and oxynitrides, this method's mean error, and its root-mean-square error in a change, were: density 1% low and 5% (45 cases); Young's modulus 18% low and 21% (29 cases); index 1% high and 3% (34 cases); dielectric constant κ 3% low and 37% (76 cases); Tauc gap 13% low and 23% (31 cases, and 1 with no value). Over amorphous materials of all sorts, they were 1% high and 2% for 50 bond lengths, and 1% high and 13% for 53 coordination numbers. No formation energy or thermal conductivity was compared.", "properties": {"density": {"bar": "met", "least_change_taken_as_resolved": "12%"}, "Young's modulus": {"bar": "missed, with an error in a change of 21% (23% among films), against a bar of 11% and 64% for predicting no change", "least_change_taken_as_resolved": "26%"}, "refractive index": {"bar": "missed, with an error in a change of 4.1% among films, against a bar of 3.5% and 19% for predicting no change", "least_change_taken_as_resolved": "7%"}, "dielectric constant κ": {"bar": "missed, with an error in a change of 37% (45% among films), against a bar of 15% and 90% for predicting no change", "least_change_taken_as_resolved": "45%"}, "Tauc gap": {"bar": "missed, with an error in a change of 23%, against a bar of 9% and 39% for predicting no change", "least_change_taken_as_resolved": "26%"}, "mean bond length": {"bar": "missed, with an error in a change of 2.7% among films, against a bar of 2% and 22% for predicting no change", "least_change_taken_as_resolved": "4%"}, "mean coordination number": {"bar": "missed, with an error in a change of 13% (15% among films), against a bar of 10% and 69% for predicting no change", "least_change_taken_as_resolved": "17%"}}}, "atoms_in_the_cell": {"La": 5, "N": 45, "O": 14, "Si": 37}, "density_g_per_cm3": 3.606, "youngs_modulus_gpa": 198.233, "mean_coordination": 4.381, "mean_bond_length_angstrom": 1.89, "formation_energy_ev_per_atom": -1.571, "static_dielectric_constant": 10.584, "refractive_index": 2.011, "tauc_gap_ev": 4.369, "bulk_modulus_gpa": 139.774, "shear_modulus_gpa": 78.438, "electronic_dielectric_constant": 3.933, "hse06_gap_between_levels_at_gamma_ev": 4.313, "failures": [], "structure_from_the_learned_potential": {"cubic_cell_side_angstrom": 10.599, "positions_angstrom": {"La": [[7.111, 4.717, 1.519], [6.766, 9.038, 5.442], [5.093, 3.719, 9.252], [0.995, 1.713, 2.436], [3.157, 5.765, 1.794]], "N": [[7.835, 2.512, 0.876], [0.042, 2.612, 0.162], [1.028, 4.328, 9.243], [7.255, 8.109, 2.85], [3.737, 8.661, 7.474], [3.622, 7.895, 10.047], [2.535, 1.801, 5.466], [2.7, 7.23, 5.775], [9.345, 6.031, 10.434], [9.076, 4.307, 6.207], [8.805, 8.637, 9.728], [1.537, 1.583, 8.16], [1.312, 10.076, 6.22], [7.926, 1.965, 7.166], [3.699, 4.621, 5.261], [8.764, 5.344, 3.512], [8.861, 0.742, 9.523], [5.009, 9.116, 2.319], [4.869, 4.173, 0.927], [1.269, 5.979, 3.796], [4.002, 2.708, 7.516], [10.477, 10.171, 0.875], [1.201, 4.772, 6.38], [3.93, 0.183, 9.176], [1.207, 7.504, 0.436], [0.292, 5.008, 1.442], [7.964, 2.474, 4.545], [0.167, 3.53, 3.983], [2.352, 8.318, 2.932], [7.403, 10.349, 0.965], [6.689, 0.156, 3.754], [5.334, 6.479, 6.578], [5.652, 6.703, 1.067], [4.988, 1.88, 5.043], [0.349, 6.885, 8.389], [10.026, 7.464, 2.519], [10.465, 2.028, 6.123], [8.964, 3.655, 9.183], [4.964, 6.442, 3.61], [6.313, 1.546, 9.385], [2.78, 6.176, 8.341], [2.895, 2.253, 10.126], [7.881, 7.161, 7.99], [2.624, 10.239, 0.976], [5.866, 8.667, 9.401]], "O": [[4.922, 1.336, 1.048], [0.186, 8.319, 4.784], [7.324, 9.985, 7.737], [5.687, 6.066, 9.156], [8.348, 7.551, 5.065], [3.292, 0.428, 3.206], [3.886, 9.855, 5.314], [1.522, 9.156, 9.279], [9.084, 10.463, 5.617], [6.925, 4.52, 7.664], [3.087, 3.024, 2.497], [6.543, 4.702, 4.956], [5.916, 2.804, 2.85], [0.24, 0.168, 3.772]], "Si": [[8.602, 7.176, 3.522], [7.531, 0.913, 8.43], [1.212, 9.355, 0.313], [6.76, 1.272, 0.396], [6.434, 1.793, 4.071], [4.237, 9.147, 8.999], [10.555, 4.948, 3.148], [1.242, 5.46, 7.975], [3.335, 9.543, 2.422], [1.294, 1.204, 6.519], [0.011, 9.898, 5.068], [9.011, 10.058, 0.099], [3.816, 2.948, 5.854], [8.862, 1.535, 5.773], [5.212, 7.29, 10.208], [9.027, 2.287, 10.245], [3.724, 6.977, 7.15], [2.192, 5.651, 5.239], [5.641, 7.516, 2.524], [4.555, 2.878, 1.901], [6.68, 9.746, 2.399], [8.103, 4.233, 4.78], [10.449, 6.673, 1.044], [1.909, 7.511, 9.378], [9.373, 7.117, 9.047], [2.707, 8.992, 6.123], [0.044, 3.687, 5.662], [5.159, 5.583, 5.018], [10.269, 4.442, 10.331], [0.927, 7.687, 3.468], [3.552, 0.772, 0.134], [6.568, 6.11, 7.745], [3.709, 0.777, 4.726], [7.41, 8.669, 8.76], [8.331, 3.611, 7.616], [1.289, 2.646, 9.535], [3.218, 1.572, 8.463]]}}, "structure_relaxed_by_dft": {"cubic_cell_side_angstrom": 10.602, "positions_angstrom": {"La": [[7.105, 4.774, 1.519], [6.746, 9.003, 5.461], [5.322, 3.579, 9.315], [1.01, 1.686, 2.427], [3.143, 5.754, 1.78]], "N": [[7.725, 2.556, 0.773], [0.004, 2.632, 0.167], [1.0, 4.328, 9.224], [7.254, 8.098, 2.856], [3.757, 8.68, 7.459], [3.608, 7.906, 10.033], [2.57, 1.803, 5.528], [2.71, 7.236, 5.768], [9.339, 6.031, 10.448], [9.085, 4.301, 6.191], [8.804, 8.639, 9.741], [1.536, 1.619, 8.166], [1.316, 10.082, 6.229], [7.932, 1.948, 7.155], [3.71, 4.629, 5.274], [8.786, 5.342, 3.508], [8.89, 0.741, 9.516], [5.018, 9.128, 2.319], [4.868, 4.193, 0.925], [1.275, 5.99, 3.787], [4.022, 2.791, 7.583], [10.495, 10.185, 0.881], [1.2, 4.779, 6.368], [3.901, 0.199, 9.177], [1.195, 7.517, 0.435], [0.297, 5.011, 1.438], [7.972, 2.476, 4.534], [0.181, 3.524, 3.968], [2.36, 8.344, 2.952], [7.437, 10.354, 0.995], [6.682, 0.153, 3.782], [5.339, 6.487, 6.575], [5.619, 6.702, 1.069], [5.01, 1.895, 5.08], [0.324, 6.884, 8.401], [10.029, 7.472, 2.528], [10.471, 2.03, 6.12], [8.937, 3.662, 9.163], [4.957, 6.454, 3.616], [6.307, 1.38, 9.359], [2.741, 6.225, 8.332], [2.872, 2.266, 10.16], [7.864, 7.135, 8.019], [2.626, 10.248, 0.99], [5.863, 8.657, 9.396]], "O": [[4.934, 1.354, 1.019], [0.183, 8.315, 4.795], [7.363, 9.943, 7.711], [5.673, 6.025, 9.173], [8.334, 7.526, 5.078], [3.312, 0.458, 3.213], [3.893, 9.866, 5.297], [1.508, 9.169, 9.283], [9.087, 10.457, 5.623], [6.92, 4.512, 7.622], [3.093, 3.035, 2.499], [6.554, 4.714, 4.928], [5.915, 2.8, 2.853], [0.241, 0.174, 3.794]], "Si": [[8.61, 7.172, 3.53], [7.569, 0.864, 8.404], [1.217, 9.358, 0.318], [6.736, 1.216, 0.382], [6.436, 1.796, 4.084], [4.232, 9.167, 8.995], [10.572, 4.944, 3.141], [1.226, 5.47, 7.964], [3.348, 9.565, 2.435], [1.295, 1.21, 6.536], [0.01, 9.894, 5.09], [9.031, 10.062, 0.101], [3.844, 2.966, 5.91], [8.873, 1.529, 5.755], [5.188, 7.284, 10.201], [9.001, 2.299, 10.227], [3.724, 6.991, 7.155], [2.202, 5.654, 5.234], [5.63, 7.525, 2.527], [4.565, 2.894, 1.904], [6.694, 9.75, 2.424], [8.112, 4.234, 4.764], [10.449, 6.679, 1.051], [1.89, 7.517, 9.369], [9.36, 7.116, 9.06], [2.713, 9.0, 6.113], [0.054, 3.686, 5.647], [5.163, 5.588, 5.018], [10.268, 4.458, 10.341], [0.933, 7.7, 3.471], [3.534, 0.779, 0.132], [6.546, 6.098, 7.753], [3.727, 0.8, 4.743], [7.412, 8.651, 8.769], [8.334, 3.605, 7.586], [1.266, 2.655, 9.546], [3.219, 1.621, 8.481]]}}, "run_times": ["melt and quench on the learned potential PET-MAD-S 1.6 (with VASP's single points, to correct its pressure), 6 runs (99 to 101 atoms): 2,771 to 4,846 s each on 4 vCPUs (Intel Xeon).", "r²SCAN+rVV10 relaxation in VASP, 6 runs (99 to 101 atoms): 236 to 537 s each on 16 vCPUs (AMD EPYC, Intel Xeon).", "r²SCAN response to a field in VASP, 4 runs (99 to 101 atoms): 1,617 to 1,818 s each on 16 vCPUs (AMD EPYC, Intel Xeon).", "r²SCAN+rVV10 force constants in VASP, 4 runs (99 to 101 atoms): 341 to 1,579 s each on 16 vCPUs (AMD EPYC, Intel Xeon).", "r²SCAN+rVV10 elastic constants in VASP, 6 runs (99 to 101 atoms): 540 to 932 s each on 16 vCPUs (AMD EPYC, Intel Xeon).", "HSE06 levels in VASP, 4 runs (99 to 101 atoms): 170 to 197 s each on 16 vCPUs (AMD EPYC, Intel Xeon).", "r²SCAN optical spectrum in VASP, 4 runs (99 to 101 atoms): 353 to 782 s each on 16 vCPUs (AMD EPYC, Intel Xeon)."]}